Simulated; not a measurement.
{"formula": "Ti3V3Ga2", "space_group": "R32", "property": "electric field gradients and quadrupole couplings", "method": {"name": "r²SCAN", "program": "dft", "known_error": "In our tests on 74 crystals, none a known magnet or with a U, 83 quadrupole couplings lay typically 10% from the measured ones, but small ones can be far off, and in four salts with nearly degenerate d orbitals Fe's Mössbauer splittings were mostly 1.6 to 3 times too large."}, "notes": ["The gradients are for atoms at rest. Vzz is the tensor's principal value of largest size. A coupling is the size of eQVzz/h, for the isotope's tabulated quadrupole moment Q (Stone, IAEA, INDC(NDS)-0833, 2021).", "The remaining notes are on the crystal's structure and ground state.", "r²SCAN can give a metal moments that are too large, or that the real one lacks, and can choose the wrong order."], "caution": "Some of these results are doubtful; see the notes after them.", "structure": {"cell": {"a": 6.996, "c": 8.575}, "sites": [["Ti", "9d", 0.7455, 0, 0], ["V", "9e", 0.2498, 0, 0.5], ["Ga", "6c", 0, 0, 0.2521]], "relaxed_in": "r²SCAN", "starting_structure": "a calculated one from the Open Quantum Materials Database"}, "values": {"sites": {"Ti": {"Vzz_1e21_V_per_m2": 3.67, "asymmetry": 0.13, "isotope": "49Ti", "quadrupole_coupling_size_MHz": 21.9, "highest_NQR_line_MHz": 4.69}, "V": {"Vzz_1e21_V_per_m2": 3.62, "asymmetry": 0.36, "isotope": "51V", "quadrupole_coupling_size_MHz": 4.55, "highest_NQR_line_MHz": 0.962}, "Ga": {"Vzz_1e21_V_per_m2": -0.94, "asymmetry": 0.0, "Vzz_axis": "along c", "isotope": "69Ga", "quadrupole_coupling_size_MHz": 3.89, "highest_NQR_line_MHz": 1.95}}}, "ground_state": {"method": "r²SCAN", "program": "dft", "energy_above_hull_meV_per_atom": 51, "magnetic_order": "antiferromagnetic"}, "notes_on_the_results": {"notes": ["By Löwdin's projections, Ga's p orbital along the axis of Vzz holds 1.01 electrons, and the two across it 0.99 each on average. These counts move charge from anions to cations, so they compare only between sites with like neighbours, and to about 0.03 electron. In our tests an imbalance of under 0.2 electron followed the gradient poorly.", "At Ti and V, a coarser mesh of k-points may change the gradient by up to a quarter, or by 0.04 × 10²¹ V/m² where it is small.", "The gradients are those of the magnetic state, whose order, uneven filling of the orbitals or slight distortion can give a site a gradient or an asymmetry that the structure's symmetry forbids. Where it makes a site's atoms differ, the largest is given. Vzz runs from −0.94 to +0.93 at Ga and from −1.47 to +3.67 at Ti. An NQR line leaves out the hyperfine field of that order, which would split it.", "The remaining notes are on the crystal's structure and ground state.", "In its magnetic order, a distortion shifts atoms by up to 0.05 Å, which is averaged out in the structure that is given."]}, "run_times": {"this_property": ["r²SCAN single point with electric field gradients, 2 runs (32 atoms, spin-polarised): 58 s (108 k-points) and 1.9 min (256 k-points) on 16 vCPUs (AMD EPYC).", "r²SCAN single point (32 atoms, 256 k-points, spin-polarised): 2.5 min on 16 vCPUs (AMD EPYC).", "Together these used 86 vCPU-minutes."]}}